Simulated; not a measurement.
{"formula": "CsLiSnCl6", "space_group": "P312", "property": "band gap", "method": {"name": "HSE06, without phonons or spin–orbit coupling, but for the values that name the coupling", "program": "dft"}, "notes": ["HSE06's band edges were sought on its k-mesh, at points where the ground state's bands lie at or near their edges, and where its own levels pointed to a narrower gap. So a place that symmetry doesn't fix is usually taken from those bands, and is only rough.", "The change that spin–orbit coupling makes to the gap is from HSE06 made self-consistent with it.", "Coordinates of k are in the reciprocal axes of the conventional cell."], "values": {"band_gap_eV": 4.47, "gap_type": "indirect", "valence_top_at": "near k = (0.33, 0.33, 0.4)", "conduction_bottom_at": "Γ", "least_direct_gap_eV": 4.52, "least_direct_gap_at": "Γ", "band_gap_with_spin_orbit_eV": 4.46, "gap_type_with_spin_orbit": "indirect, but nearly direct", "least_direct_gap_with_spin_orbit_eV": 4.49}, "structure": {"cell": {"a": 6.455, "c": 7.794}, "sites": [["Cs", "1a", 0, 0, 0], ["Li", "1d", "1/3", "2/3", 0.5], ["Sn", "1f", "2/3", "1/3", 0.5], ["Cl", "6l", 0.3699, 0.0113, 0.681]], "relaxed_in": "r²SCAN+rVV10", "starting_structure": "a calculated one from the Alexandria database"}, "ground_state": {"method": "r²SCAN+rVV10", "program": "dft", "energy_above_hull_meV_per_atom": 58, "band_gap_eV": 3.6, "band_gap_with_spin_orbit_eV": 3.59, "magnetic_order": "none"}, "notes_on_the_results": {"on_the_method": {"known_error": "In our tests on ten ionic halides to which it gave 4 to 6 eV, HSE06 was 1.1 to 2.6 eV narrower than the measured band gap."}}, "run_times": {"this_property": ["HSE06 single point with band energies, 2 runs (9 atoms, 3×3×3 k-mesh): 15 s (bands at 1 k-point) and 29 s (bands at 7 k-points) on 16 vCPUs (Intel Xeon).", "HSE06+SOC single point with band energies (9 atoms, 3×3×3 k-mesh, bands at 1 k-point): 1.7 min on 16 vCPUs (Intel Xeon).", "Together these used 39 vCPU-minutes."]}}